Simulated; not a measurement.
{"formula": "Ba5Ga2Se8", "space_group": "Cmce", "property": "band gap under pressure", "method": {"name": "r²SCAN+rVV10, from cells of slightly less and more volume with the shape and atoms relaxed, at 0 K", "program": "dft", "known_error": "In our tests of r²SCAN on nine mostly stiff crystals without moments, the gap's dE/d ln V was on average 1.0 eV from the measured one and its dE/dP 7 meV per GPa, though a soft crystal's error per GPa can be many times that."}, "notes": ["The remaining notes are on the crystal's structure and ground state.", "The gap in r²SCAN+rVV10 is typically 20 to 30% too narrow, by our tests."], "caution": "Some of these results are doubtful; see the notes after them.", "values": {"gap_slope_with_pressure_meV_per_GPa": null, "gap_slope_with_log_volume_eV": null, "least_direct_gap_slope_with_log_volume_eV": null, "hydrostatic_bulk_modulus_GPa": 36.8}, "structure": {"cell": {"a": 23.483, "b": 12.485, "c": 12.229}, "sites": [["Ba", "8e", 0.25, 0.2451, 0.25], ["Ba", "16g", 0.0968, 0.1575, 0.5049], ["Ba", "16g", 0.1, 0.0032, 0.8445], ["Ga", "8d", 0.2499, 0, 0], ["Ga", "8f", 0, 0.1864, 0.2299], ["Se", "8f", 0, 0.0229, 0.348], ["Se", "8f", 0, 0.1465, 0.0308], ["Se", "16g", 0.0928, 0.2448, 0.7575], ["Se", "16g", 0.1866, 0.0006, 0.6521], ["Se", "16g", 0.1873, 0.1517, 0.0016]], "relaxed_in": "r²SCAN+rVV10", "starting_structure": "a calculated one from the Materials Project"}, "ground_state": {"method": "r²SCAN+rVV10", "program": "dft", "energy_above_hull_meV_per_atom": 0, "band_gap_eV": 2.36, "magnetic_order": "none"}, "notes_on_the_results": {"notes": ["With 2% less and more volume (steps of 0.02 in ln V), and the shape and atoms relaxed, the pressure changes by +0.77 and −0.70 GPa, which is a bulk modulus of 36.8 GPa. Each 1% of volume changes a by 0.26%, b by 0.39% and c by 0.36%.", "The r²SCAN+rVV10 gap changes by −38 meV when squeezed and by +30 meV when stretched. Those make no single slope. The squeezed side alone gives a dE/d ln V of 1.91 eV and the stretched side 1.48, and neither counts as a result.", "The least direct gap changes by −38 meV when squeezed and by +30 meV when stretched. Those make no single slope. The squeezed side alone gives a dE/d ln V of 1.91 eV and the stretched side 1.48, and neither counts as a result."]}, "run_times": {"this_property": ["r²SCAN+rVV10 relaxation in a fixed cell, 6 runs (60 atoms, 3×3×3 k-mesh): from 45 s (1 step) to 2.8 min (4 steps) on 16 vCPUs (Intel Xeon), summing to 10 min.", "r²SCAN+rVV10 single point with band energies, 3 runs (60 atoms, 6 k-points, bands at 13 k-points): 49 to 97 s each on 16 vCPUs (Intel Xeon), summing to 3.6 min.", "Together these used 3.6 vCPU-hours."]}}